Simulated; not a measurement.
{"formula": "Pt3Sn2Ge2", "space_group": "C2/m", "property": "electric field gradients and quadrupole couplings", "method": {"name": "r²SCAN", "program": "dft", "known_error": "These runs use's own PAW data, which differ from the ground state's."}, "notes": ["The gradients are for atoms at rest. Vzz is the tensor's principal value of largest size. A coupling is the size of eQVzz/h, for the isotope's tabulated quadrupole moment Q (Stone, IAEA, INDC(NDS)-0833, 2021). A site's number counts its element's sites in the structure's order.", "Spin–orbit coupling is left out, which can move the gradients at and beside Pt and Sn. In our tests it moved some heavy elements' by next to nothing, and Bi's in Bi₂Se₃ by over half."], "caution": "Some of these results are doubtful; see the notes after them.", "values": {"sites": {"Pt1": {"Vzz_1e21_V_per_m2": -12.5, "asymmetry": 0.12, "Vzz_axis": "towards a neighbouring Pt"}, "Pt2": {"Vzz_1e21_V_per_m2": -20.4, "asymmetry": 0.29, "Vzz_axis": "at 47° to its shortest bond (to Ge)"}, "Sn": {"Vzz_1e21_V_per_m2": -9.11, "asymmetry": 0.4}, "Ge": {"Vzz_1e21_V_per_m2": 14.4, "asymmetry": 0.01, "isotope": "73Ge", "quadrupole_coupling_size_MHz": 68.4, "highest_NQR_line_MHz": 11.4}}}, "structure": {"cell": {"a": 12.631, "b": 3.913, "c": 6.377, "beta": 117.51}, "sites": [["Pt", "2a", 0, 0, 0], ["Pt", "4i", 0.2489, 0, 0.2205], ["Sn", "4i", 0.1179, 0, 0.4864], ["Ge", "4i", 0.3816, 0, 0.0364]], "relaxed_in": "r²SCAN", "starting_structure": "a calculated one from the Alexandria database"}, "ground_state": {"method": "r²SCAN", "program": "dft", "energy_above_hull_meV_per_atom": 63, "magnetic_order": "none"}, "notes_on_the_results": {"notes": ["By Löwdin's projections in the DFT code, Pt1's d orbitals hold 8.95 electrons, and dxy + dx²−y² − (dxz + dyz)/2 − dz² is +0.02, with z along the axis of Vzz; Pt2's d orbitals hold 9.00 electrons, and dxy + dx²−y² − (dxz + dyz)/2 − dz² is +0.07, with z along the axis of Vzz. These counts move charge from anions to cations, so they compare only between sites with like neighbours, and to about 0.03 electron. A positive imbalance makes Vzz more positive, but uneven p orbitals, which aren't counted, often outweigh it.", "The gradient at Pt1 and Pt2 is what is left of large parts that cancel.", "At Sn and Ge, a coarser mesh of k-points may change the gradient by up to a quarter, or by 0.04 × 10²¹ V/m² where it is small.", "We haven't compared a gradient at Pt1 and Pt2 with measurement, so the known error doesn't cover it."]}, "run_times": {"this_property": ["r²SCAN single point with electric field gradients (7 atoms, 3,000 k-points): 83 s on 16 vCPUs (Intel Xeon).", "r²SCAN single point with electric field gradients on a coarser k-mesh as a check (7 atoms, 1,536 k-points): 83 s on 4 vCPUs (Intel Xeon).", "r²SCAN single point (7 atoms, 648 k-points): 12 s on 16 vCPUs (AMD EPYC).", "Together these used 31 vCPU-minutes."]}}